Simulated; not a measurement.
{"formula": "FrLiAm2O4", "space_group": "Cmcm", "property": "band gap", "method": {"name": "HSE06, without phonons or spin–orbit coupling", "program": "our DFT code", "known_error": "We have no test on such magnets, and in our tests on four magnetic dioxides of actinides HSE06 missed the measured gap by 0.3 eV on average."}, "notes": ["The least direct gap is taken within one spin.", "With americium this gap may depend on the code: in our one test, of its diiodide, VASP's was 0.4 eV narrower than our DFT code's.", "HSE06 with spin–orbit coupling isn't set up here for magnets.", "Spin–orbit coupling, which is left out, splits a partly filled f shell, and may change this gap markedly.", "Coordinates of k are in the reciprocal axes of the conventional cell.", "The remaining notes are on the crystal's structure and ground state.", "Nearly all the compounds of Am and Fr from which the hull is built are copies of like elements' compounds, so a missing competing phase is likelier than usual.", "A partly filled 5f shell has several states in r²SCAN, and a calculation can end in one that is up to 0.1 eV per atom above the lowest, with another gap and another ranking of the magnetic orders. In our tests, r²SCAN's volumes for metals with moments on americium ran from 4 to 15% too large. In our tests against measurement, r²SCAN bound trivalent americium too weakly, by about 0.8 eV for each Am atom, and tetravalent by 0.4. So it can make americium divalent where it really isn't.", "The ground state's moments on americium are the spins alone, without the orbital moments that spin–orbit coupling brings. In trivalent americium, the usual kind, the orbital moment cancels the spin, so americium may really have no moment.", "DFT can miss strong correlation in the 5f bands of americium, so the real states at the Fermi level may be quite different.", "Without a U, r²SCAN can turn an insulating oxide or halide with moments into a metal.", "r²SCAN can give a metal moments that are too large, or that the real one lacks, and can choose the wrong order."], "values": {"band_gap_eV": 1.65, "gap_type": "indirect", "valence_top_at": "Γ", "conduction_bottom_at": "zone-boundary point k = (0, 1, 0)", "least_direct_gap_eV": 1.71, "least_direct_gap_at": "Γ", "band_gap_with_spin_orbit_eV": null}, "structure": {"cell": {"a": 3.639, "b": 12.317, "c": 11.917}, "sites": [["Fr", "4c", 0, 0.1002, 0.25], ["Li", "4c", 0, 0.8209, 0.25], ["Am", "8f", 0, 0.3682, 0.0551], ["O", "4a", 0, 0, 0], ["O", "4c", 0, 0.3856, 0.25], ["O", "8f", 0, 0.2387, 0.5955]], "relaxed_in": "r²SCAN", "starting_structure": "a guess, made by putting other elements into another crystal's structure, with its cell estimated from like compounds, by learned potentials and a fit to DFT's volumes"}, "ground_state": {"method": "r²SCAN", "program": "our DFT code", "energy_above_hull_meV_per_atom": 0, "band_gap_eV": 0.0, "band_gap_with_spin_orbit_eV": 0.0, "magnetic_order": "ferromagnetic"}, "notes_on_the_results": {"notes": ["Both edges belong to the majority spin.", "The structure was relaxed as a metal's, since r²SCAN leaves it no gap."]}, "run_times": {"this_property": ["Our DFT code, HSE06 single point with band energies, 2 runs (16 atoms, 40 k-points, bands at 6 k-points, spin-polarised): 14 to 15 min each on 32 vCPUs (Intel Xeon).", "Our DFT code, PBEsol+U single point, 2 runs (16 atoms, 12 k-points, spin-polarised): 21 to 28 s each on 4 vCPUs (Intel Xeon).", "Our DFT code, PBEsol+U search for the lowest filling of the orbitals (16 atoms, 12 k-points, spin-polarised, light settings): 1.7 min on 4 vCPUs (Intel Xeon).", "Together these used 15 vCPU-hours."]}}